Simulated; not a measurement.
{"material": "amorphous Si₅₅Ca₃₀Mg₁₅ oxide", "family": "silicate glasses and oxynitrides", "design": {"base": "Si", "second": "Mg", "second_percent": 15, "third": "Ca", "third_percent": 30, "fourth": null, "fourth_percent": 0, "nitrogen": 0}, "nominal_atomic_percent": {"Ca": 11.76, "Mg": 5.88, "O": 60.78, "Si": 21.57}, "method": "The learned potential PET-MAD-S 1.6 cooled 6 melts of about 102 atoms (starting temperature 3800 to 4300 K) at 83 to 94 K/ps, with its pressure corrected to DFT's, to 45% of their starting temperature, and then to 300 K in a few ps. r²SCAN+rVV10 then relaxed each glass's atoms and volume at 0 K. Springs kept the hot anions from pairing. So fast a quench leaves more disorder than a real glass has, and the composition may really crystallise or unmix. VASP then calculated the cells in r²SCAN+rVV10 at one k-point, without spin. A cell counts as relaxed if no force is over 0.15 eV/Å. A learned potential proposes how the ions follow a strain or a field, and directions in which it slides are pinned. That can leave one cell's modulus a fifth too high. The moduli are Voigt's averages, an upper bound. Neighbours are counted within 1.32 times the cation's usual distance to its three nearest anions, and their means are over the cations. The mean bond length averages each kind of bond's median. The formation energy is from the elements' crystals and molecules, whose runs had their own cutoff and k-meshes, with no correction. The electrons' responses are plain r²SCAN's. The spectrum is of independent electrons on a finer mesh, with the empty bands raised by HSE06's shift. Tauc's line is fitted where α is 30,000 to 200,000 per cm, and no gap is given where it ends well below the cells' lowest transitions. The index is at 633 nm, from ε∞ in a finite field, with that spectrum's dispersion.", "check_against_measurements": {"summary": "Against measurements on dense films and bulk glasses of oxides and oxynitrides, this method's mean error, and its root-mean-square error in a change, were: density 1% low and 5% (45 cases); Young's modulus 18% low and 21% (29 cases); index 1% high and 3% (34 cases); dielectric constant κ 3% low and 37% (76 cases); Tauc gap 13% low and 23% (31 cases, and 1 with no value). Over amorphous materials of all sorts, they were 1% high and 2% for 50 bond lengths, and 1% high and 13% for 53 coordination numbers. No formation energy or thermal conductivity was compared.", "properties": {"density": {"bar": "met", "least_change_taken_as_resolved": "12%"}, "Young's modulus": {"bar": "missed, with an error in a change of 21% (23% among films), against a bar of 11% and 64% for predicting no change", "least_change_taken_as_resolved": "26%"}, "refractive index": {"bar": "missed, with an error in a change of 4.1% among films, against a bar of 3.5% and 19% for predicting no change", "least_change_taken_as_resolved": "7%"}, "dielectric constant κ": {"bar": "missed, with an error in a change of 37% (45% among films), against a bar of 15% and 90% for predicting no change", "least_change_taken_as_resolved": "45%"}, "Tauc gap": {"bar": "missed, with an error in a change of 23%, against a bar of 9% and 39% for predicting no change", "least_change_taken_as_resolved": "26%"}, "mean bond length": {"bar": "missed, with an error in a change of 2.7% among films, against a bar of 2% and 22% for predicting no change", "least_change_taken_as_resolved": "4%"}, "mean coordination number": {"bar": "missed, with an error in a change of 13% (15% among films), against a bar of 10% and 69% for predicting no change", "least_change_taken_as_resolved": "17%"}}}, "density_g_per_cm3": {"mean": 2.765, "standard_error": 0.028, "cells": 6}, "youngs_modulus_gpa": {"mean": 79.785, "standard_error": 2.814, "cells": 6}, "refractive_index": {"mean": 1.612, "standard_error": 0.006, "cells": 4}, "static_dielectric_constant": {"mean": 7.845, "standard_error": 0.173, "cells": 4}, "tauc_gap_ev": {"mean": 6.284, "standard_error": 0.048, "cells": 4}, "mean_coordination": {"mean": 4.775, "standard_error": 0.027, "cells": 6}, "mean_bond_length_angstrom": {"mean": 1.984, "standard_error": 0.004, "cells": 6}, "formation_energy_ev_per_atom": {"mean": -3.124, "standard_error": 0.004, "cells": 6}, "reuss_lower_bound_on_youngs_modulus_gpa": 69.544, "neighbours": {"Ca": {"O": {"number": 6.111, "median_distance_angstrom": 2.392}}, "Mg": {"O": {"number": 4.889, "median_distance_angstrom": 2.033}}, "O": {"Ca": {"number": 1.183, "median_distance_angstrom": 2.392}, "Mg": {"number": 0.473, "median_distance_angstrom": 2.033}, "Si": {"number": 1.425, "median_distance_angstrom": 1.63}}, "Si": {"O": {"number": 4.015, "median_distance_angstrom": 1.63}}}, "spectrum": {"note": "Near and below the gap it includes the defect states that so fast a quench leaves.", "photon_energy_ev": [5.3, 5.8, 6.3, 6.8, 7.3, 7.8, 8.3, 8.8, 9.3], "epsilon_2": [0.0, 0.005, 0.032, 0.093, 0.216, 0.436, 0.731, 1.201, 1.695]}, "notes_on_the_results": {"remarks": ["HSE06's highest filled and lowest empty levels at Γ, which may be a defect's, lie 5.71, 5.61, 5.18, 5.75 eV apart in the cells. It puts the six levels on each side of the gap 1.19 eV further apart, on average, than r²SCAN does.", "Tauc's line is fitted to the cells' mean r²SCAN spectrum of independent electrons, raised by that much, where α is 30,000 to 200,000 cm⁻¹. α first reaches 10,000 cm⁻¹ at 6.55 eV and 100,000 cm⁻¹ at 7.90 eV.", "The cells' own indices are 1.624, 1.598, 1.603, 1.622, and those cells' mean density is 2.767 g/cm³."]}, "run_times": ["melt and quench on the learned potential PET-MAD-S 1.6 (with VASP's single points, to correct its pressure), 6 runs (102 atoms): 8,288 to 9,373 s each on 4 vCPUs (AMD EPYC).", "r²SCAN+rVV10 relaxation in VASP, 6 runs (102 atoms): 305 to 714 s each on 16 vCPUs (AMD EPYC, Intel Xeon).", "r²SCAN response to a field in VASP, 4 runs (102 atoms): 873 to 1,743 s each on 16 vCPUs (AMD EPYC, Intel Xeon).", "r²SCAN+rVV10 force constants in VASP, 4 runs (102 atoms): 636 to 1,038 s each on 16 vCPUs (AMD EPYC).", "r²SCAN+rVV10 elastic constants in VASP, 6 runs (102 atoms): 968 to 1,094 s each on 16 vCPUs (AMD EPYC, Intel Xeon).", "HSE06 levels in VASP, 4 runs (102 atoms): 175 to 229 s each on 16 vCPUs (AMD EPYC).", "r²SCAN optical spectrum in VASP, 4 runs (102 atoms): 714 to 1,046 s each on 16 vCPUs (AMD EPYC)."]}